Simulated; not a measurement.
{"material": "amorphous SiO₂/largely crystalline HfO₂ with an oxide layer of 75% Ti and 25% Yb", "family": "dipole layers between amorphous silica and largely crystalline hafnia", "design": {"dopant": "Ti", "codopant": "Yb", "share": 25}, "added_cations_1e14_per_cm2": {"Ti": 5.44, "Yb": 1.81}, "method": "Learned potentials made this structure. NEP89 quenched the two films, and PET-MAD relaxed them, and then, with every mass set to 25 u, melted the middle of the stack at 5000 K, held it at 3200 K for 4.5 ps, cooled it to 1400 K in 9 ps and then to 100 K, and relaxed it. r²SCAN in VASP at 420 eV (PAW, Γ point, dipole correction) then relaxed it for up to 12 steps, towards 0.12 eV/Å. Atoms tagged 0 stayed where the potentials put them, and those tagged 2 moved as one body. A threshold shift is the vacuum step of a blank, which is the same stack with a layer of HfO₂, less this stack's. The learned potential is poor for open 4f shells, so it melted Lu in place of Yb, and only the DFT relaxation tells the two apart. There Yb is trivalent, with its 4f electrons held in the core, so their levels are left out of the gap. Our DFT code has no PAW file of Eu, Gd or Yb with 4f in the core, so VASP calculated these cells. The undoped ones are our DFT code's.", "check_against_measurements": "This method missed its check: for six elements, differences between mean shifts were 0.32 V off, where 0.25 was allowed and predicting no change gives 0.44. That supports a large change's direction, and not its size. The other quantities are unchecked. Measured with Ti alone, in other stacks: about +0.25 V for 1 nm of its oxide (Maeng et al., Applied Physics Letters 96, 082905, 2010). No measured shift was compared for Yb.", "limits": "There is no silicon channel, gate metal or fixed charge, and the layer was put at the interface by hand. The potentials have no explicit long-range electrostatics. PET-MAD's energies favour large dipoles more than r²SCAN's do, so it probably exaggerates differences between layers. The slab's free faces can set its gap. The melt's height is fixed by an assumed volume for each oxide, which the added thickness mostly repeats.", "note": "This is one small glass. Its step scatters from glass to glass by 0.6 to 1.2 V, depending on the layer, so only the mean of many is a prediction. A state's shares are of its weight inside VASP's PAW spheres, and another division would give other shares.", "zero_of_the_shifts": "The blank only adds HfO₂ to HfO₂, which should shift nothing, yet its vacuum step lies 0.26 ± 0.05 V from that of the stack with no layer, for an unknown cause. So the zero of these shifts is unsure by about that much, and those from the blank were mostly more negative than the measured ones. This layer's mean shift is negative from the blank and positive from the stack with no layer, so the calculation doesn't show which way it moves a threshold.", "threshold_shift_of_all_cells_V": {"mean": -0.087, "standard_error": 0.07, "cells": 126, "mean_from_the_stack_with_no_layer": 0.182}, "r2SCAN": {"vacuum_step_hafnia_less_silica_eV": -1.291, "slab_gap_eV": 3.121, "highest_filled_state_shares": {"O": 0.92, "Si": 0.0, "Hf": 0.07, "Yb": 0.0, "Ti": 0.01}, "lowest_empty_state_shares": {"O": 0.09, "Si": 0.01, "Hf": 0.01, "Yb": 0.01, "Ti": 0.89}, "threshold_shift_V": -0.301, "largest_force_left_eV_per_angstrom": 0.094, "dopants": {"Ti": {"effective_coordination_number": 4.12, "oxygen_bond_angstrom": 1.873, "share_of_its_oxygens_on_Si": 0.32, "share_of_its_oxygens_on_Hf": 0.64}, "Yb": {"effective_coordination_number": 5.07, "oxygen_bond_angstrom": 2.189, "share_of_its_oxygens_on_Si": 0.45, "share_of_its_oxygens_on_Hf": 0.55}}, "Si_O_Si_bridges": 42, "oxygens_on_one_Si": 12, "O_O_bonds": 0}, "structure_from_the_learned_potentials": {"cell_angstrom": [10.5, 10.5, 29.0], "elements": "O O O Si O Si O Si O O O Si Si O Si O Si O O Si O O O Si Si O O O Si Si O Si O Si O Si O Si O Si O O Si O Si O O O O Si O O O O O O O O O O Si O Si O Si O O O O O Si O O O O O Hf O Hf Hf Hf Hf O O O O Hf O O Hf O O Hf O O Hf O O Hf O O O Hf O O O O Hf O Hf Hf O O O Hf O Hf O Hf O Hf O O Hf O O O O O O O O O O Hf Hf O Hf O Hf O O Hf O Yb O O O O O Yb O O O Ti Ti Ti O Ti Ti O O O O O Ti O", "tags": "00010110010111000001011011011100011010101001101101001010110000110101000111112111221121212222221222112111212122122211121211122221211211212212211211111111111111111111111", "positions_angstrom": [[5.747, 2.725, 7.65], [1.735, 3.892, 5.682], [0.318, 4.396, 7.828], [6.43, 2.888, 9.109], [6.294, 5.914, 7.51], [2.063, 3.438, 11.599], [1.872, 3.788, 10.01], [0.259, 4.372, 6.201], [9.318, 0.576, 5.42], [5.51, 5.471, 12.107], [5.131, 6.697, 5.414], [0.153, 7.905, 11.984], [0.841, 4.833, 9.274], [0.267, 8.483, 17.824], [8.843, 1.992, 6.08], [10.344, 5.91, 5.798], [7.461, 5.685, 8.612], [9.013, 8.357, 6.06], [1.593, 8.544, 7.784], [6.848, 8.225, 10.422], [6.5, 4.325, 5.459], [5.544, 8.874, 9.76], [7.91, 9.458, 10.322], [5.953, 2.95, 6.061], [1.535, 7.9, 9.307], [4.282, 9.801, 14.956], [3.918, 0.04, 8.647], [10.034, 4.849, 10.243], [5.158, 3.916, 11.769], [4.163, 8.946, 8.982], [9.634, 3.344, 5.59], [9.035, 6.769, 6.262], [1.346, 0.962, 8.452], [10.05, 4.94, 11.86], [1.656, 1.943, 12.045], [6.416, 5.857, 5.881], [0.328, 8.247, 10.359], [2.049, 9.017, 6.301], [7.08, 1.477, 9.573], [10.226, 0.905, 8.483], [7.233, 6.748, 9.83], [4.352, 7.884, 7.753], [3.193, 3.701, 6.41], [1.545, 6.284, 9.157], [5.834, 6.811, 12.928], [0.735, 9.336, 5.444], [2.947, 8.424, 9.925], [4.557, 7.609, 13.601], [9.304, 1.963, 7.649], [0.092, 7.484, 16.556], [8.743, 6.346, 7.834], [9.842, 10.011, 7.756], [8.937, 3.923, 12.479], [4.4, 3.028, 5.497], [6.515, 7.929, 11.965], [3.531, 5.275, 6.891], [5.389, 3.461, 10.224], [2.708, 1.742, 14.977], [7.236, 1.981, 5.745], [2.794, 10.474, 6.409], [9.833, 9.723, 6.156], [7.792, 6.409, 5.306], [8.125, 0.567, 10.452], [7.985, 1.085, 11.976], [3.943, 6.858, 6.517], [9.649, 0.904, 9.987], [7.516, 4.09, 8.929], [9.83, 6.488, 12.236], [2.828, 7.73, 5.704], [3.059, 2.506, 7.532], [2.815, 0.906, 7.762], [10.467, 6.073, 17.439], [2.192, 2.936, 20.003], [2.099, 0.392, 19.49], [9.712, 8.968, 12.814], [7.515, 5.344, 18.227], [0.468, 5.63, 23.263], [2.053, 5.731, 19.262], [3.982, 0.986, 16.204], [0.558, 1.534, 19.576], [2.219, 8.294, 22.158], [7.467, 5.63, 23.263], [1.184, 9.906, 14.486], [3.82, 2.303, 17.888], [7.469, 6.883, 21.68], [9.462, 0.063, 16.508], [9.217, 8.294, 22.161], [5.722, 2.567, 19.965], [7.466, 4.159, 21.875], [5.715, 3.043, 22.165], [0.467, 9.409, 21.876], [9.216, 4.482, 23.69], [7.469, 0.378, 23.269], [7.465, 1.632, 21.688], [1.243, 6.929, 15.494], [0.468, 0.377, 23.27], [5.722, 9.731, 23.691], [2.218, 4.48, 23.693], [9.494, 2.101, 16.062], [9.247, 8.142, 20.033], [7.47, 9.411, 21.872], [7.274, 10.443, 18.02], [7.743, 6.763, 19.644], [5.594, 1.873, 15.746], [5.712, 1.675, 23.642], [9.613, 1.03, 14.163], [2.216, 6.923, 23.631], [0.549, 7.071, 19.526], [5.717, 6.926, 23.633], [3.966, 5.63, 23.261], [0.753, 4.813, 15.83], [3.964, 4.157, 21.873], [9.215, 9.729, 23.694], [9.219, 1.673, 23.642], [1.194, 1.304, 13.876], [9.4, 0.3, 19.353], [5.687, 9.007, 18.356], [2.215, 1.67, 23.644], [9.157, 4.177, 18.452], [5.715, 4.485, 23.687], [3.083, 4.106, 18.571], [4.551, 5.222, 19.147], [0.107, 2.589, 17.842], [2.215, 3.04, 22.168], [0.467, 6.882, 21.678], [3.968, 6.883, 21.678], [2.22, 9.728, 23.688], [7.865, 2.686, 14.912], [9.22, 6.924, 23.635], [5.828, 7.745, 19.999], [2.203, 8.058, 20.111], [0.467, 1.63, 21.686], [5.7, 0.002, 19.901], [6.091, 4.784, 15.996], [9.215, 3.042, 22.167], [3.993, 1.099, 19.549], [3.964, 1.631, 21.686], [5.72, 8.294, 22.159], [9.082, 2.816, 20.023], [3.97, 0.378, 23.269], [3.972, 9.41, 21.875], [7.794, 2.585, 17.716], [7.297, 1.417, 19.551], [0.467, 4.157, 21.876], [2.548, 8.31, 14.288], [4.242, 10.328, 17.842], [7.455, 9.685, 14.428], [9.506, 5.598, 19.832], [3.588, 3.717, 12.076], [0.465, 2.987, 14.944], [7.343, 6.518, 16.277], [7.724, 7.989, 18.032], [2.318, 4.427, 16.759], [9.3, 7.911, 15.672], [8.943, 9.627, 18.044], [6.656, 3.189, 16.262], [7.883, 2.544, 13.036], [5.945, 8.214, 16.34], [5.814, 8.793, 14.685], [9.252, 9.651, 14.453], [1.625, 7.783, 12.576], [6.805, 6.879, 14.222], [6.182, 3.053, 12.694], [1.04, 4.476, 12.397], [4.082, 7.73, 18.151], [3.753, 6.833, 19.603], [9.31, 4.266, 16.345]]}, "structure_after_r2SCAN": {"cell_angstrom": [10.5, 10.5, 29.0], "elements": "O O O Si O Si O Si O O O Si Si O Si O Si O O Si O O O Si Si O O O Si Si O Si O Si O Si O Si O Si O O Si O Si O O O O Si O O O O O O O O O O Si O Si O Si O O O O O Si O O O O O Hf O Hf Hf Hf Hf O O O O Hf O O Hf O O Hf O O Hf O O Hf O O O Hf O O O O Hf O Hf Hf O O O Hf O Hf O Hf O Hf O O Hf O O O O O O O O O O Hf Hf O Hf O Hf O O Hf O Yb O O O O O Yb O O O Ti Ti Ti O Ti Ti O O O O O Ti O", "tags": "00010110010111000001011011011100011010101001101101001010110000110101000111112111221121212222221222112111212122122211121211122221211211212212211211111111111111111111111", "positions_angstrom": [[5.747, 2.725, 7.65], [1.735, 3.892, 5.682], [0.318, 4.396, 7.828], [6.431, 2.89, 9.113], [6.294, 5.914, 7.51], [2.108, 3.475, 11.592], [1.897, 3.809, 10.005], [0.259, 4.372, 6.201], [9.318, 0.576, 5.42], [5.634, 5.486, 12.068], [5.131, 6.697, 5.414], [0.206, 7.893, 11.962], [0.856, 4.839, 9.265], [0.507, 8.455, 17.732], [8.843, 1.992, 6.08], [10.344, 5.91, 5.798], [7.461, 5.685, 8.612], [9.013, 8.357, 6.06], [1.593, 8.544, 7.784], [6.883, 8.247, 10.395], [6.5, 4.325, 5.459], [5.562, 8.876, 9.75], [7.936, 9.48, 10.274], [5.953, 2.95, 6.061], [1.556, 7.894, 9.299], [4.455, 9.813, 14.911], [3.918, 0.04, 8.647], [10.052, 4.86, 10.235], [5.192, 3.948, 11.767], [4.179, 8.949, 8.98], [9.634, 3.344, 5.59], [9.035, 6.769, 6.262], [1.346, 0.962, 8.452], [10.061, 4.946, 11.852], [1.773, 1.958, 12.019], [6.416, 5.857, 5.881], [0.35, 8.237, 10.342], [2.049, 9.017, 6.301], [7.086, 1.487, 9.584], [10.226, 0.905, 8.483], [7.242, 6.759, 9.818], [4.352, 7.884, 7.753], [3.193, 3.701, 6.41], [1.567, 6.282, 9.132], [5.96, 6.818, 12.902], [0.735, 9.336, 5.444], [2.966, 8.417, 9.918], [4.682, 7.58, 13.596], [9.304, 1.963, 7.649], [0.319, 7.451, 16.47], [8.743, 6.346, 7.834], [9.842, 10.011, 7.756], [8.933, 3.941, 12.458], [4.4, 3.028, 5.497], [6.584, 7.976, 11.948], [3.531, 5.275, 6.891], [5.391, 3.462, 10.227], [2.81, 1.642, 14.956], [7.236, 1.981, 5.745], [2.794, 10.474, 6.409], [9.833, 9.723, 6.156], [7.792, 6.409, 5.306], [8.142, 0.581, 10.459], [8.005, 1.074, 11.994], [3.943, 6.858, 6.517], [9.663, 0.93, 9.99], [7.516, 4.09, 8.929], [9.859, 6.493, 12.235], [2.828, 7.73, 5.704], [3.059, 2.506, 7.532], [2.815, 0.906, 7.762], [10.677, 6.036, 17.33], [2.413, 2.958, 19.906], [2.35, 0.424, 19.379], [9.786, 8.99, 12.752], [7.736, 5.331, 18.149], [0.711, 5.624, 23.155], [2.254, 5.728, 19.14], [4.166, 1.002, 16.141], [0.804, 1.547, 19.487], [2.462, 8.289, 22.05], [7.71, 5.625, 23.155], [1.253, 9.858, 14.401], [4.05, 2.325, 17.801], [7.712, 6.877, 21.572], [9.694, 0.05, 16.468], [9.46, 8.288, 22.053], [5.972, 2.564, 19.859], [7.709, 4.153, 21.768], [5.958, 3.038, 22.057], [0.71, 9.404, 21.768], [9.459, 4.477, 23.582], [7.712, 0.373, 23.161], [7.708, 1.627, 21.58], [1.476, 6.914, 15.415], [0.711, 0.372, 23.162], [5.965, 9.726, 23.583], [2.461, 4.475, 23.585], [9.66, 2.084, 16.015], [9.481, 8.15, 19.926], [7.713, 9.406, 21.764], [7.525, 10.424, 17.984], [7.98, 6.758, 19.543], [5.706, 1.963, 15.599], [5.956, 1.669, 23.534], [9.763, 1.02, 14.136], [2.459, 6.917, 23.523], [0.779, 7.062, 19.439], [5.96, 6.92, 23.525], [4.209, 5.625, 23.153], [0.928, 4.788, 15.703], [4.207, 4.152, 21.765], [9.458, 9.724, 23.586], [9.462, 1.667, 23.534], [1.313, 1.276, 13.826], [9.66, 0.313, 19.301], [5.928, 9.017, 18.284], [2.458, 1.665, 23.536], [9.379, 4.18, 18.361], [5.958, 4.479, 23.579], [3.254, 4.106, 18.444], [4.745, 5.216, 18.966], [0.313, 2.593, 17.763], [2.458, 3.035, 22.06], [0.71, 6.876, 21.57], [4.211, 6.878, 21.57], [2.463, 9.723, 23.581], [8.019, 2.66, 14.894], [9.463, 6.918, 23.527], [6.084, 7.748, 19.898], [2.421, 8.044, 20.014], [0.71, 1.625, 21.578], [5.937, 0.008, 19.83], [6.317, 4.828, 15.898], [9.458, 3.037, 22.059], [4.249, 1.117, 19.458], [4.208, 1.626, 21.578], [5.963, 8.289, 22.051], [9.319, 2.832, 19.934], [4.213, 0.372, 23.161], [4.215, 9.405, 21.767], [8.021, 2.566, 17.632], [7.542, 1.413, 19.473], [0.71, 4.152, 21.768], [2.695, 8.313, 14.205], [4.528, 10.366, 17.763], [7.62, 9.699, 14.457], [9.739, 5.607, 19.722], [3.614, 3.834, 12.086], [0.633, 2.945, 14.888], [7.596, 6.536, 16.186], [7.971, 7.967, 17.936], [2.486, 4.399, 16.632], [9.519, 7.868, 15.586], [9.201, 9.599, 18.017], [6.796, 3.21, 16.242], [7.885, 2.557, 13.035], [6.155, 8.195, 16.302], [5.992, 8.807, 14.653], [9.455, 9.651, 14.432], [1.683, 7.739, 12.545], [6.972, 6.885, 14.162], [6.174, 3.047, 12.704], [1.045, 4.469, 12.397], [4.293, 7.788, 18.08], [3.966, 6.822, 19.498], [9.505, 4.249, 16.256]]}, "run_times": ["melt and quench of 2 cells with the learned potential PET-MAD, 64 runs (167 atoms): 2,597 to 5,814 s each on 4 vCPUs (AMD EPYC, Intel Xeon).", "r²SCAN relaxation in VASP, 128 runs (167 atoms): 1,083 to 16,173 s each on 16 vCPUs (AMD EPYC, Intel Xeon).", "HSE06 single point in VASP, 4 runs (167 atoms): 1,856 to 2,210 s each on 16 vCPUs (AMD EPYC, Intel Xeon)."]}